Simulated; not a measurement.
{"formula": "La2Y3Pd2", "space_group": "C2/m", "property": "relaxed structure and formation energy", "method": {"name": "r²SCAN", "program": "dft", "known_error": "On alloys and other crystals with few anions or none in our tests, it missed measured formation enthalpies by 0.05 eV per atom and volumes by 1.5% on average. Its competing phases and elements may have used any of our builds. Put on one zero, their energies agreed within 0.13 meV per atom in nine of ten, but about one magnetic run in fifty ended in another state."}, "notes": ["A learned potential took the relaxation's first steps, and DFT finished it. No distortion of lower symmetry was looked for, except any that an order of spins or orbitals brings, so the crystal may be unstable against one.", "The hull is built from a list of measured and predicted phases of these elements, in the same method. Most of those were relaxed by a learned potential and then loosely by DFT, which in a few left the potential's cell as it was.", "In our tests the cohesive energies of 22 transition metals missed by 0.4 eV per atom on average, and a compound carries its elements' errors in proportion.", "The states at the Fermi level are averaged over about 0.1 eV.", "A label such as Y1 counts that element's sites, in the structure's order.", "The formation energy is relative to double hcp La, hcp Y (ferromagnetic in r²SCAN, unlike the real metal; the moments lower that metal by about 40 meV per Y atom) and fcc Pd (ferromagnetic in r²SCAN, unlike the real metal; the moments lower that metal by about 10 meV per Pd atom).", "Our list of phases has no other structure of this formula, so none was compared.", "r²SCAN can give a metal moments that are too large, or that the real one lacks, and can choose the wrong order."], "structure": {"cell": {"a": 12.805, "b": 3.789, "c": 9.329, "beta": 117.73}, "sites": [["La", "4i", 0.3384, 0, 0.1875], ["Y", "2a", 0, 0, 0], ["Y", "4i", 0.1161, 0, 0.4376], ["Pd", "4i", 0.3358, 0, 0.76]], "relaxed_in": "r²SCAN", "before_relaxation": {"source": "a calculated one from the Alexandria database", "space_group": "C2/m", "cell": {"a": 12.755, "b": 3.76, "c": 9.33, "beta": 117.15}, "sites": [["La", "4i", 0.3398, 0, 0.1846], ["Y", "2a", 0, 0, 0], ["Y", "4i", 0.1149, 0, 0.4376], ["Pd", "4i", 0.3335, 0, 0.7596]]}}, "values": {"formation_energy_eV_per_atom": -0.515, "energy_above_hull_meV_per_atom": 17, "cohesive_energy_eV_per_atom": 4.58, "band_gap_eV": 0.0, "states_at_fermi_level_per_eV_per_atom": 0.89, "unenhanced_sommerfeld_coefficient_mJ_per_K2_per_mol_of_atoms": 2.09, "density_g_per_cm3": 6.28, "volume_Å3_per_atom": 28.62, "magnetic_order": "ferromagnetic", "kind_of_order_is_decided_in_this_method": true, "net_moment_μB_per_formula_unit": 0.52, "dimensions_of_bonding": 3, "is_polar": false, "nearest_neighbours_Å": {"Y–Pd": 2.9, "La–Pd": 3.13}, "neighbours": {"La": "2 Pd at 3.13 Å (74° apart), 4 La (2 at 3.69 and 2 at 3.79 Å) and 7 Y (2 at 3.74, 4 at 3.78 and 1 at 3.84 Å)", "Y1": "4 Pd at 2.94 Å, 4 Y (2 at 3.64 and 2 at 3.79 Å) and 6 La (4 at 3.78 and 2 at 3.84 Å)", "Y2": "3 Pd (2 at 2.90 and 1 at 3.01 Å), 6 Y at 3.60 to 3.79 Å and 4 La (2 at 3.74 and 2 at 3.78 Å)", "Pd": "5 Y (2 at 2.90, 2 at 2.94 and 1 at 3.01 Å) and 2 La at 3.13 Å"}, "shortest_distances_of_other_pairs_Å": {"Pd–Pd": 3.79}, "lowest_mixture_of_other_formulas": [{"formula": "YPd", "space_group": "Cmcm", "share_of_atoms": 0.429, "formation_energy_eV_per_atom": -0.921, "structure_is_from": "the Materials Project"}, {"formula": "Y3Pd", "space_group": "Pnma", "share_of_atoms": 0.286, "formation_energy_eV_per_atom": -0.481, "structure_is_from": "the Materials Project"}, {"formula": "La", "share_of_atoms": 0.286}], "energy_above_that_mixture_meV_per_atom": 17}, "notes_on_the_results": {"notes": ["The relaxed crystal is itself among the listed phases, one from Alexandria."]}, "run_times": {"relaxation_and_ground_state": ["The learned potential PET-MAD, first guess at the structure, which DFT may not use (7 atoms): 10 s on 4 vCPUs (AMD EPYC).", "r²SCAN single point, 2 runs (7 atoms): 17 s (240 k-points, light settings) and 30 s (48 k-points, spin-polarised) on 4 vCPUs (AMD EPYC).", "r²SCAN single point, 12 runs (7 atoms): from 10 s (480 k-points) to 35 s (240 k-points, spin-polarised, light settings) on 16 vCPUs (AMD EPYC), summing to 3.5 min.", "r²SCAN relaxation, 2 runs (7 atoms, 200 k-points): 14 s (7 steps) and 37 s (spin-polarised, 6 steps) on 16 vCPUs (AMD EPYC).", "r²SCAN single point with band energies (7 atoms, 432 k-points, bands at 314 k-points, spin-polarised): 53 s on 16 vCPUs (AMD EPYC).", "Together these used 88 vCPU-minutes."]}}